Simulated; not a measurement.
{"formula": "CoCr2GeO6", "space_group": "R3", "property": "magnetic ground state among collinear orders", "method": {"name": "r²SCAN+U (U = 2.3 eV on Co and 1 eV on Cr)", "program": "dft", "known_error": "On oxides and halides with a U in our tests, it told rightly whether a magnet has a net moment or is an antiferromagnet in 158 of 184, missed measured ordered moments by 0.3 μB on average, and gave an order to 10 of 11 that really have none. Its competing phases and elements may have used any of our builds. Put on one zero, their energies agreed within 0.13 meV per atom in nine of ten, but about one magnetic run in fifty ended in another state."}, "notes": ["The moments are spins alone, and a site's is that within a sphere whose radius is about 0.4 of its atom's shortest bond.", "A label such as Cr1 counts that element's sites, in the structure's order.", "In our tests on oxides, the gap in r²SCAN with a U missed measured ones by 0.5 eV on average, and was about as often too wide as too narrow."], "caution": "Some of these results are doubtful; see the notes after them.", "values": {"magnetic_order": "ferrimagnetic", "kind_of_order_is_decided_in_this_method": true, "net_moment_μB_per_formula_unit": 3.0, "magnetisation_T": 0.36, "site_moments_μB": {"Co": -2.54, "Cr1": 2.42, "Cr2": 2.49, "O2": -0.05}, "list_of_orders": [{"order": "the ground state's order (spins opposed in all of the Co–Cr1 pairs at 2.83 Å, all of the Co–Cr2 pairs at 2.95 Å, all of the Co–Cr1 pairs at 3.35 Å and none of the Cr1–Cr2 pairs at 3.70 Å)", "energy_meV_per_magnetic_atom": -28}, {"order": "spins opposed in all of the Co–Cr1 pairs at 2.83 Å, 1/3 of the Co–Cr2 pairs at 2.95 Å, 2/3 of the Co–Cr1 pairs at 3.35 Å and 1/3 of the Cr1–Cr2 pairs at 3.70 Å", "energy_meV_per_magnetic_atom": -15.7}, {"order": "spins opposed in none of the Co–Cr1 pairs at 2.83 Å, all of the Co–Cr2 pairs at 2.95 Å, all of the Co–Cr1 pairs at 3.35 Å and none of the Cr1–Cr2 pairs at 3.70 Å", "energy_meV_per_magnetic_atom": -15.3}, {"order": "parallel spins", "energy_meV_per_magnetic_atom": 0}]}, "structure": {"cell": {"a": 5.001, "c": 13.558}, "sites": [["Co", "3a", 0, 0, 0], ["Cr", "3a", 0, 0, 0.2075], ["Cr", "3a", 0, 0, 0.7106], ["Ge", "3a", 0, 0, 0.5111], ["O", "9b", 0.0087, 0.354, 0.7823], ["O", "9b", 0.0503, 0.682, 0.2751]], "relaxed_in": "r²SCAN+U (U = 2.3 eV on Co and 1 eV on Cr)", "starting_structure": "a calculated one from the Alexandria database"}, "ground_state": {"method": "r²SCAN+U", "program": "dft", "energy_above_hull_meV_per_atom": 51}, "notes_on_the_results": {"notes": ["By their coarse meshes of k-points, the list's energies can be several meV off.", "Spins are opposed in all of the Co–Cr1 pairs at 2.81 Å and in all of the Co–Cr2 pairs at 2.95 Å.", "This is the lowest state found from 17 collinear starts. The list's distances and energies, per Co or Cr atom, are from rougher runs with fewer k-points, on the structure relaxed from parallel spins. With the two compared states relaxed and with the full k-points, this state lies 29 meV per Co or Cr atom below parallel spins. The list leaves out further states, from −15.2 up.", "The electrons with a U may settle in several states, and this is the lowest that a search found in this cell."]}}